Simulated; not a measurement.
{"formula": "CsEuFeO3", "space_group": "Cmcm", "property": "electric field gradients and quadrupole couplings", "method": {"name": "r²SCAN+U (U = 2.5 eV on Fe)", "program": "dft", "known_error": "In our tests on 74 crystals, none a known magnet or with a U, 83 quadrupole couplings lay typically 10% from the measured ones, but small ones can be far off, and in four salts with nearly degenerate d orbitals Fe's Mössbauer splittings were mostly 1.6 to 3 times too large."}, "notes": ["The gradients are for atoms at rest. Vzz is the tensor's principal value of largest size. A coupling is the size of eQVzz/h, for the isotope's tabulated quadrupole moment Q (Stone, IAEA, INDC(NDS)-0833, 2021). A site's number counts its element's sites in the structure's order.", "Spin–orbit coupling is left out, which can move the gradients at and beside Eu. In our tests it moved some heavy elements' by next to nothing, and Bi's in Bi₂Se₃ by over half.", "The gradients are those of the magnetic state, whose order, uneven filling of the orbitals or slight distortion can give a site a gradient or an asymmetry that the structure's symmetry forbids. Where it makes a site's atoms differ, the largest is given. An NQR line leaves out the hyperfine field of that order, which would split it.", "The remaining notes are on the crystal's structure and ground state.", "r²SCAN can make the volume of a compound of divalent Eu 5% too small.", "r²SCAN+U can choose the wrong magnetic order, or give one to a crystal that really has none."], "caution": "Some of these results are doubtful; see the notes after them.", "structure": {"cell": {"a": 3.611, "b": 13.339, "c": 9.825}, "sites": [["Cs", "4c", 0, 0.2591, 0.25], ["Eu", "4a", 0, 0, 0], ["Fe", "4c", 0, 0.5299, 0.25], ["O", "4c", 0, 0.9614, 0.25], ["O", "8f", 0, 0.3987, 0.5854]], "relaxed_in": "r²SCAN+U (U = 2.5 eV on Fe)", "starting_structure": "a calculated one from the Open Quantum Materials Database"}, "values": {"sites": {"Cs": {"Vzz_1e21_V_per_m2": -6.38, "asymmetry": 0.57, "isotope": "133Cs", "quadrupole_coupling_size_MHz": 0.529, "highest_NQR_line_MHz": 0.109}, "Eu": {"Vzz_1e21_V_per_m2": null}, "Fe": {"Vzz_1e21_V_per_m2": -12.2, "asymmetry": 0.0}, "O1": {"Vzz_1e21_V_per_m2": 4.54, "asymmetry": 0.19, "Vzz_axis": "along a", "isotope": "17O", "quadrupole_coupling_size_MHz": 2.81, "highest_NQR_line_MHz": 0.837}, "O2": {"Vzz_1e21_V_per_m2": 3.91, "asymmetry": 0.2, "Vzz_axis": "towards a neighbouring Fe", "isotope": "17O", "quadrupole_coupling_size_MHz": 2.42, "highest_NQR_line_MHz": 0.72}}}, "ground_state": {"method": "r²SCAN+U", "program": "dft", "energy_above_hull_meV_per_atom": 116, "magnetic_order": "ferrimagnetic", "kind_of_order_is_decided_in_this_method": false}, "notes_on_the_results": {"notes": ["In 10²¹ V/m², Vzz comes out as +21.5 (asymmetry 0.01) at Eu. That isn't given as a value, since the f shell isn't half full, and this calculation can't be relied on for which of its orbitals are filled.", "By Löwdin's projections, O1's p orbital along the axis of Vzz holds 1.65 electrons, and the two across it 1.71 each on average; O2's p orbital along the axis of Vzz holds 1.62 electrons, and the two across it 1.69 each on average. These counts move charge from anions to cations, so they compare only between sites with like neighbours, and to about 0.03 electron. In our tests an imbalance of under 0.2 electron followed the gradient poorly.", "At Cs and Fe, a coarser mesh of k-points may change the gradient by up to a quarter, or by 0.04 × 10²¹ V/m² where it is small.", "The remaining notes are on the crystal's structure and ground state.", "Started from a learned potential's guess instead, DFT relaxes the crystal into another form, with space group Cmcm and 19.27 Å³ per atom, which is 16 meV per atom lower.", "Another structure of this formula, one from OQMD in space group Cmcm too, with much the same sites but 2% smaller in volume, lies 16 meV per atom below the crystal.", "The magnetic order is undecided, since the lowest states are too close to rank with confidence.", "The electrons with a U may settle in several states, and this is the lowest that a search found in this cell.", "r²SCAN puts europium's filled 4f states too high, which often closes a gap, and then makes its magnetic order unreliable. In that functional the crystal's electrons nearly fill whole bands, so the real one may well be a semiconductor."]}, "run_times": {"this_property": ["r²SCAN+U single point with electric field gradients, 2 runs (12 atoms, spin-polarised): 86 s (432 k-points) and 3.0 min (900 k-points) on 16 vCPUs (Intel Xeon).", "r²SCAN+U single point (12 atoms, 432 k-points, spin-polarised): 96 s on 16 vCPUs (Intel Xeon).", "Together these used 97 vCPU-minutes."]}}